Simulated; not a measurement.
{"formula": "Sr2CaAlO4F", "space_group": "Fmmm", "property": "orbital make-up of the electronic states", "method": {"name": "r²SCAN, with Löwdin's projections of the states", "program": "our DFT code", "known_error": "In our tests on 61 crystals, our DFT code and VASP agreed within 0.05 eV on a centre and 1 point on a share nine times in ten, but another choice of orbitals often changes a share by 10 to 60% of itself, and typically moves a centre by 0.1 eV, or by 0.3 for an early metal's d and 0.7 for a metal's p."}, "notes": ["Our DFT code projects the states on free atoms' orbitals, made orthogonal by Löwdin's method, and our own script averages over energy, so counts and shares are approximate.", "A shell's centre is the mean energy of the middle 80% of its filled states, over all its element's atoms, and its marks are the means around their 10% and 90% points. Its count includes its share of the bonds, so a formally empty shell has one too.", "What a shell has below the lowest energy that is counted, as in the 2s bands of N, O and F, is left out, so its count can be short.", "Energies are from the valence-band top, and states are counted down to −12 eV. A shell may have gaps between its marks, so its centre is a mean and needn't be a level. Weight in a distant band can pull a mark far out, and the centre too.", "The shares of the highest filled and the lowest empty state are means over any states that are degenerate with them. Those within 0.3 eV can differ, since a flatter band nearby can outweigh that state.", "The empty d shells of Sr and Ca are projected on for the shares, and not for the counts.", "The d shells of Sr and Ca are wide enough to take in part of the neighbours' states, so their weight in the filled states can be too high.", "The remaining notes are on the crystal's structure and ground state.", "The gap in r²SCAN is typically 20 to 30% too narrow, by our tests."], "caution": "Some of these results are doubtful; see the notes after them.", "structure": {"cell": {"a": 9.25, "b": 9.504, "c": 10.973}, "sites": [["Sr", "8f", 0.25, 0.25, 0.25], ["Sr", "8h", 0, 0.1674, 0], ["Ca", "8g", 0.3316, 0, 0], ["Al", "8i", 0, 0, 0.2496], ["O", "16m", 0, 0.1404, 0.3543], ["O", "16n", 0.1475, 0, 0.1455], ["F", "8e", 0.25, 0.25, 0]], "relaxed_in": "r²SCAN", "starting_structure": "a calculated one from the Materials Project"}, "values": {"filled_shells": {"Al 3p": {"electrons_per_atom": 0.7, "centre_eV": -2.66, "lower_mark_eV": -3.0, "upper_mark_eV": -2.0}, "O 2p": {"electrons_per_atom": 5.3, "centre_eV": -1.67, "lower_mark_eV": -3.3, "upper_mark_eV": -0.6}, "F 2p": {"electrons_per_atom": 5.8, "centre_eV": -4.58, "lower_mark_eV": -4.9, "upper_mark_eV": -3.9}}, "shares_within_0.3_eV_of_the_valence_band_top_percent": {"O 2p": 94, "Sr 4d": 3, "Ca 3d": 1, "the rest": 2}, "shares_within_0.3_eV_of_the_conduction_band_bottom_percent": {"Sr 4d": 12, "Ca 3d": 12, "O 2p": 4, "Al 3p": 1, "the rest": 71}, "shares_of_the_highest_filled_state_percent": {"O 2p": 97, "Sr 4d": 1, "the rest": 1}, "shares_of_the_lowest_empty_state_percent": {"Sr 4d": 6, "O 2p": 2, "Ca 3d": 1, "the rest": 90}}, "ground_state": {"method": "r²SCAN", "program": "our DFT code", "energy_above_hull_meV_per_atom": 15, "magnetic_order": "none"}, "notes_on_the_results": {"notes": ["The rest of the states lies in shells that aren't named, such as most elements' outer s, or in no orbital, as between the atoms. At the conduction-band bottom it is so large that the named shells are a poor description. Most metals' empty p shells aren't projected on, so their neighbours' counts and shares take in part of that weight."]}, "run_times": {"this_property": ["Our DFT code, r²SCAN single point with density of states, 2 runs (18 atoms, 5×5×5 k-mesh, 10×10×10 k-mesh for the density of states): 25 to 28 s each on 16 vCPUs (AMD EPYC).", "Of these, the runs added for the analysis of the shells (methods run: r²SCAN) used 7.5 vCPU-minutes.", "Of these, the runs added for the analysis of the band edges (methods run: r²SCAN) used 6.7 vCPU-minutes.", "A calculation may also rest on runs that weren't added for it."]}}